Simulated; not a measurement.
{"what": "The passage of one Rh atom through monolayer 1H-MoTe₂ with no defect.", "series": ["Metals through monolayer 1H-MoTe₂ with no defect (the metal changes)", "Rh through openings in monolayer 1H-MoTe₂ (the opening changes)", "Rh through sheets with no defect (the sheet changes)"], "method": "Plane-wave PAW DFT in our DFT code, with a smooth cutoff about 450 eV, Gaussian smearing of 0.01 eV, a dipole correction and a search for lower electronic states at each minimum and top. Structures, and every value that names no other method, are from r²SCAN+rVV10 on Γ alone, at its own lattice constant. The values of HSE06+rVV10, rev-vdW-DF2, RPBE are single points at those structures, and not their own minima or saddles. HSE06's rVV10 has our DFT code's own fitted damping. RPBE has no dispersion. Each value under energies includes the change that r²SCAN+rVV10 gave on a Γ-centred 3×3 k-mesh. The periodic cell is neutral, with one guest, and the sheet free-standing, with no substrate, metal film or field. Energies are static, with no zero-point or thermal terms, and with collinear spin and no spin–orbit coupling.", "search": "The learned potential PET-MAD-S 1.6 proposed the structures: it dropped the atom on up to ten spots of each face (or of one, where they're alike) and put it at 16 random places in the sheet, all within 2.6 Å of the cell's middle, and relaxed 9 ways through, of which 2 had their minima relaxed in DFT. The minima and tops given here were then relaxed in r²SCAN+rVV10, with every atom free and the cell fixed, the tops by a climbing elastic band. The atom was also dropped on any of the usual sites that those lacked in r²SCAN+rVV10 itself. The path is the lowest over all those hops, which may be joined through copies by symmetry. Hops that looked far lower than the highest weren't climbed. No path was tried on which the atom stays behind in place of one of the sheet's, so a lower route may exist.", "lab_check": "The barriers are unchecked, as we found no measured one for a metal's passage through a known opening. Against related measurements, mostly on supported sheets or bulk crystals, r²SCAN+rVV10 missed two of our marks. Taking a top under the free atom's energy plus 0.3 eV as passable, it gave 4 of 5 reported outcomes (3 of them inferred with DFT's help), but not the only one that was blocked, Au at bilayer silica. For K on graphene it gave a binding 46% (0.46 eV) stronger, and a height just over 7% lower, than those on graphite, against marks of 25% and 7%. It met our marks on 6 bond lengths in graphene's holes (1.2% off on average; 4 are EXAFS fits of N-doped carbon powders) and on adatoms' sites and magnetism (5 of 6 right, but not Co's site).", "known_errors": "The search can miss a lower path or minimum. A second one, with other random starts and twice the effort, moved 5 of 58 random cases' barriers by over 0.1 eV: one down by 0.4 eV (53%), and four up by 8 to 14%. Another learned potential led DFT to a barrier over 0.1 eV lower in 2 of 27 (by 4 to 5%), and to such a deeper minimum in 1 of 28 (by 7% of its binding). Cells about twice as large moved 10 barriers by 0.05 eV on average (1.5% of their mean, but 45% of the smallest), and their binding energies by up to 7%, though the cases that depend most on the k-mesh weren't among them. In 4 cases VASP, on the same structures, differed by up to 0.02 eV in the barrier (at most 8%) and up to 0.13 eV in the binding energy (29% of that one).", "definitions": "A minimum counts if the guest has pulled none of the sheet's atoms from its place, or else only where no other was found. A landing is the lowest such one that an atom dropped from that side relaxed into, which can lie within the sheet, or at which the proposed paths stopped at over 2.3 Å from the middle on that side, if the way from there has the same top. A barrier is the path's top over that landing, so it leaves out the energy to get away again afterwards. The binding energy is the free atom's and the empty sheet's, less that of the deepest minimum that counts, which needn't lie on the path. A height is over the sheet's middle plane, as that lies about the atom. The solid metal is fcc Rh.", "empty_sheet": {"cell": "Mo21Te42", "unstrained_lattice_constant_A": 3.54, "faces_are_alike": true, "widest_straight_channel_radius_to_the_nuclei_A": 2.04, "cell_moment_muB": {"r²SCAN+rVV10": 0.0, "HSE06+rVV10": 0.0, "rev-vdW-DF2": 0.0, "RPBE": 0.0}, "highest_filled_and_lowest_empty_level_from_the_upper_vacuum_eV": {"r²SCAN+rVV10": [-5.07, -3.9], "HSE06+rVV10": [-5.31, -3.77]}}, "free_atom_moment_muB": {"r²SCAN+rVV10": 3.0, "HSE06+rVV10": 3.0, "rev-vdW-DF2": 3.0, "RPBE": 3.0}, "outcome": "A trap lies on the path, out of which the atom has to climb about 1.9 eV in r²SCAN+rVV10, more than the barrier from above. In its deepest minimum the guest has opened a bond of the sheet, and pushed one Mo 1.6 Å from its site. That minimum still counts, as each atom keeps at least half of its bonds.", "energies": {"barrier_from_above_eV": {"r²SCAN+rVV10": 0.82, "HSE06+rVV10": 0.98, "rev-vdW-DF2": 0.79, "RPBE": 0.9}, "binding_energy_eV": {"r²SCAN+rVV10": 4.06, "HSE06+rVV10": 4.14, "rev-vdW-DF2": 4.33, "RPBE": 3.05}, "top_over_the_free_atom_eV": {"r²SCAN+rVV10": -2.25, "HSE06+rVV10": -1.82, "rev-vdW-DF2": -2.58, "RPBE": -1.61}, "top_over_the_deepest_minimum_eV": {"r²SCAN+rVV10": 1.81, "HSE06+rVV10": 2.32, "rev-vdW-DF2": 1.75, "RPBE": 1.44}, "deepest_minimum_over_the_solid_metal_eV": {"r²SCAN+rVV10": 1.73}, "top_over_the_solid_metal_eV": {"r²SCAN+rVV10": 3.54}}, "agreement": {"barrier_from_above": "The 4 functionals span 0.19 eV (23% of r²SCAN+rVV10's value), and agree on the sign.", "binding_energy": "The 4 functionals span 1.28 eV (32% of r²SCAN+rVV10's value), and agree on the sign.", "top_over_the_free_atom": "The 4 functionals span 0.97 eV (43% of r²SCAN+rVV10's value), and agree on the sign."}, "landing_from_above": {"height_A": 2.91, "nearest_neighbours_A": {"Te": [2.49, 2.49, 2.49], "Mo": [2.89]}, "guest_hirshfeld_moment_muB": 0.53, "guest_bader_charge_e": -0.25, "largest_move_of_a_sheet_atom_A": 0.21, "cell_moment_muB": {"r²SCAN+rVV10": 1.0, "HSE06+rVV10": 1.0, "rev-vdW-DF2": 1.0, "RPBE": 1.0}, "highest_filled_and_lowest_empty_level_from_the_upper_vacuum_eV": {"r²SCAN+rVV10": [-4.81, -4.52], "HSE06+rVV10": [-5.13, -4.14]}}, "deepest_minimum": {"height_A": 0.0, "nearest_neighbours_A": {"Mo": [2.49, 2.75, 2.83], "Te": [2.57, 2.57, 2.67, 2.67]}, "guest_hirshfeld_moment_muB": 0.04, "guest_bader_charge_e": -0.37, "sheet_bonds_opened": ["Mo–Te from 2.72 to 4.12 Å", "Mo–Te from 2.72 to 4.12 Å"], "sheet_bonds_made": ["Mo–Mo from 3.54 to 2.62 Å", "Mo–Te from 4.46 to 2.89 Å", "Mo–Te from 4.46 to 2.89 Å", "Mo–Mo from 3.54 to 2.64 Å"], "largest_move_of_a_sheet_atom_A": 1.6, "cell_moment_muB": {"r²SCAN+rVV10": 1.0, "HSE06+rVV10": 1.0, "rev-vdW-DF2": 1.0, "RPBE": 1.0}, "highest_filled_and_lowest_empty_level_from_the_upper_vacuum_eV": {"r²SCAN+rVV10": [-4.72, -4.33], "HSE06+rVV10": [-5.0, -4.18]}}, "top_of_the_path": {"height_A": 2.1, "nearest_neighbours_A": {"Mo": [2.35], "Te": [2.44, 2.5, 2.55]}, "guest_hirshfeld_moment_muB": 0.2, "guest_bader_charge_e": -0.4, "sheet_bonds_opened": ["Mo–Te from 2.72 to 3.80 Å"], "largest_move_of_a_sheet_atom_A": 0.81, "cell_moment_muB": {"r²SCAN+rVV10": 1.0, "HSE06+rVV10": 1.0, "rev-vdW-DF2": 1.0, "RPBE": 1.0}, "highest_filled_and_lowest_empty_level_from_the_upper_vacuum_eV": {"r²SCAN+rVV10": [-4.88, -4.4], "HSE06+rVV10": [-5.19, -4.23]}, "energy_of_bending_the_sheet_alone_eV": 2.76}, "path": {"about": "From above to below, in r²SCAN+rVV10, without the finer mesh. Energies count from the landing from above, and the images' include the smearing's entropy.", "steps": [{"minimum_eV": 0.0, "height_A": 2.91, "nearest_neighbours_A": {"Te": [2.49, 2.49, 2.49], "Mo": [2.89]}}, {"hop": "climbed", "top_eV": 0.8, "images_height_A": [2.91, 2.64, 2.1, 1.71, 1.19, 0.61, 0.32], "images_eV": [0.0, 0.36, 0.8, 0.72, 0.08, -0.41, -0.68], "images_cell_moment_muB": [1.0, 1.0, 1.0, 1.0, 1.0, 1.0, 1.0]}, {"minimum_eV": -0.68, "height_A": 0.32, "nearest_neighbours_A": {"Mo": [2.47, 2.47, 2.47], "Te": [2.62, 2.62, 2.62, 2.89, 2.89, 2.89]}}, {"hop": "climbed", "top_eV": 0.17, "images_height_A": [0.32, 0.29, 0.16, 0.12, 0.0], "images_eV": [-0.68, -0.41, 0.17, -0.85, -1.15], "images_cell_moment_muB": [1.0, 1.0, 1.0, 1.0, 1.0]}, {"minimum_eV": -1.15, "height_A": 0.0, "nearest_neighbours_A": {"Mo": [2.49, 2.75, 2.83], "Te": [2.57, 2.57, 2.67, 2.67]}}, {"hop": "a copy of another by symmetry", "top_eV": 0.17, "images_height_A": [-0.0, -0.12, -0.16, -0.29, -0.32], "images_eV": [-1.15, -0.85, 0.17, -0.41, -0.68], "images_cell_moment_muB": [1.0, 1.0, 1.0, 1.0, 1.0]}, {"minimum_eV": -0.68, "height_A": -0.32, "nearest_neighbours_A": {"Mo": [2.47, 2.47, 2.47], "Te": [2.62, 2.62, 2.62, 2.89, 2.89, 2.89]}}, {"hop": "a copy of another by symmetry", "top_eV": 0.8, "images_height_A": [-0.32, -0.61, -1.19, -1.71, -2.1, -2.64, -2.91], "images_eV": [-0.68, -0.41, 0.08, 0.72, 0.8, 0.36, 0.0], "images_cell_moment_muB": [1.0, 1.0, 1.0, 1.0, 1.0, 1.0, 1.0]}, {"minimum_eV": 0.0, "height_A": -2.91, "nearest_neighbours_A": {"Te": [2.49, 2.49, 2.49], "Mo": [2.89]}}], "higher_paths_tops_eV": [0.93]}, "structures": {"about": "Cartesian positions in Å, from r²SCAN+rVV10, of the guest and of 24 of the sheet's atoms about its way.", "cell": [[15.928, 3.065, 0.0], [-10.619, 12.261, 0.0], [0.0, 0.0, 18.0]], "empty": ["Mo 0.00 2.04 0.00", "Te 1.77 1.02 1.80", "Te 1.77 1.02 -1.80", "Te 0.00 4.09 1.80", "Te 0.00 4.09 -1.80", "Mo 3.54 2.04 0.00", "Mo -3.54 -4.09 0.00", "Te -1.77 -5.11 1.80", "Te -1.77 -5.11 -1.80", "Mo -5.31 -1.02 0.00", "Te -3.54 -2.04 1.80", "Te -3.54 -2.04 -1.80", "Te -5.31 1.02 1.80", "Te -5.31 1.02 -1.80", "Mo 0.00 -4.09 0.00", "Mo -1.77 -1.02 0.00", "Te 0.00 -2.04 1.80", "Te 0.00 -2.04 -1.80", "Mo -3.54 2.04 0.00", "Te -1.77 1.02 1.80", "Te -1.77 1.02 -1.80", "Mo 1.77 -1.02 0.00", "Te 3.54 -2.04 1.80", "Te 3.54 -2.04 -1.80"], "landing_from_above": ["Rh -1.79 -1.01 3.00", "Mo 0.05 2.05 0.00", "Te 1.79 1.04 1.82", "Te 1.77 1.02 -1.81", "Te 0.02 4.12 1.78", "Te 0.00 4.08 -1.81", "Mo 3.53 2.04 -0.01", "Mo -3.52 -4.14 0.00", "Te -1.78 -5.14 1.82", "Te -1.76 -5.11 -1.82", "Mo -5.34 -1.02 0.02", "Te -3.69 -2.16 1.87", "Te -3.50 -2.03 -1.72", "Te -5.31 1.02 1.81", "Te -5.29 1.01 -1.79", "Mo -0.04 -4.12 0.02", "Mo -1.78 -1.01 0.12", "Te 0.15 -2.13 1.92", "Te -0.05 -2.02 -1.71", "Mo -3.56 2.07 0.02", "Te -1.74 1.21 1.88", "Te -1.77 0.99 -1.72", "Mo 1.78 -0.97 0.02", "Te 3.57 -2.03 1.79", "Te 3.52 -2.03 -1.80"], "deepest_minimum": ["Rh -2.91 -0.41 0.00", "Mo 0.12 2.20 0.00", "Te 1.78 1.05 1.81", "Te 1.78 1.05 -1.81", "Te 0.01 4.18 1.83", "Te 0.01 4.18 -1.83", "Mo 3.52 2.07 0.00", "Mo -3.86 -4.19 0.00", "Te -1.73 -4.97 1.69", "Te -1.73 -4.97 -1.69", "Mo -5.56 -1.14 0.00", "Te -3.78 -2.12 1.87", "Te -3.78 -2.12 -1.87", "Te -5.28 1.02 1.72", "Te -5.28 1.02 -1.72", "Mo 0.40 -4.14 0.00", "Mo -1.76 -2.63 0.00", "Te 0.15 -2.05 1.82", "Te 0.15 -2.05 -1.82", "Mo -3.54 2.35 0.00", "Te -1.74 1.12 1.70", "Te -1.74 1.12 -1.70", "Mo 1.89 -0.98 0.00", "Te 3.59 -2.06 1.80", "Te 3.59 -2.06 -1.80"], "top_of_the_path": ["Rh -1.97 -0.72 2.20", "Mo 0.08 2.16 0.11", "Te 1.80 1.03 1.84", "Te 1.72 1.04 -1.76", "Te 0.10 4.29 1.80", "Te 0.00 4.09 -1.80", "Mo 3.54 2.02 -0.01", "Mo -3.57 -4.16 -0.05", "Te -1.76 -5.13 1.74", "Te -1.76 -5.10 -1.86", "Mo -5.33 -1.07 0.08", "Te -3.85 -2.35 1.98", "Te -3.59 -2.08 -1.81", "Te -5.32 0.99 1.88", "Te -5.22 1.00 -1.68", "Mo 0.00 -4.08 -0.04", "Mo -1.71 -1.35 -0.05", "Te 0.13 -2.16 1.97", "Te 0.06 -2.09 -1.90", "Mo -3.53 2.10 0.18", "Te -1.66 1.70 2.22", "Te -1.75 0.94 -1.53", "Mo 1.70 -1.01 0.03", "Te 3.56 -2.04 1.75", "Te 3.50 -2.01 -1.78"]}, "run_times": ["relaxation with r²SCAN+rVV10 in our DFT code (3 atoms): 9 s on 8 vCPUs (AMD EPYC).", "starting structures, relaxed by the learned potential PET-MAD-S 1.6 (63 atoms): 33 s on 4 vCPUs (AMD EPYC).", "r²SCAN+rVV10 relaxations in our DFT code, with searches for lower electronic states, 11 runs (63 to 64 atoms): 117 to 922 s each on 16 vCPUs (AMD EPYC).", "a search for resting places and paths, by the learned potential PET-MAD-S 1.6 (64 atoms): 645 s on 8 vCPUs (Intel Xeon).", "r²SCAN+rVV10 climbing elastic band in our DFT code, with a search for lower electronic states at its top, 5 runs (64 atoms): 616 to 1,572 s each on 16 vCPUs (AMD EPYC).", "single points in our DFT code, with searches for lower electronic states, by r²SCAN+rVV10, rev-vdW-DF2, RPBE, 5 runs (1 to 64 atoms): 60 to 1,200 s each on 16 vCPUs (AMD EPYC).", "HSE06+rVV10 single point in our DFT code, started from r²SCAN+rVV10's, with searches for lower electronic states, 5 runs (1 to 64 atoms): 14 to 93 s each on one H200.", "single points in our DFT code, with searches for lower electronic states, by r²SCAN+rVV10 (63 atoms): 186 s on 16 vCPUs (AMD EPYC).", "r²SCAN+rVV10 relaxation of the solid metal in our DFT code (1 atoms): 10 s on 8 vCPUs (AMD EPYC)."]}